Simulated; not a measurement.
{"formula": "Rb2TeBr6", "space_group": "Fm-3m", "property": "the gap's shift by zero-point motion and by warming, and its slope", "method": {"name": "the gap with temperature, starting from the crystal as relaxed in r²SCAN+rVV10", "program": "VASP 6.6.1; our DFT code; the learned potential PET-OMAD; the learned potential PET-MAD", "settings": {"functional": "r2SCAN"}, "run_in": "r²SCAN", "in_general": "Second-order perturbation theory (Allen, Heine and Cardona, non-adiabatic) shifts the ground state's band edges by PBEsol's or r²SCAN's harmonic phonons, corrected for long polar waves. Thermal expansion comes from a learned potential, which relaxes the crystal itself, and its effect from the ground state's method. Anharmonicity, spin–orbit coupling and excitons are omitted. PBE's zero-point shifts mostly lie within 25% of measured ones (Miglio and others, 2020), and slopes are usually too gentle. A run that names no functional takes r²SCAN where the tool allows that for the crystal, and otherwise PBEsol. In our tests on 15 crystals, r²SCAN's zero-point shifts were 40% over measured ones at the median. PBEsol's shifts are ABINIT's or Quantum ESPRESSO 7.5's, with our own pseudopotentials. r²SCAN's are VASP's, from displaced supercells. Our scripts join the sums and work out α, the expansion, supercells' force constants and, outside ABINIT, the longest waves."}, "values": {"zero-point_shift_of_the_gap_with_r²SCAN's_phonons_in_meV": null, "shift_of_the_gap_at_300_K_from_the_static_crystal's_with_r²SCAN's_phonons_in_meV": null, "change_of_the_gap_with_temperature_near_300_K_with_r²SCAN's_phonons_in_meV/K": null, "change_of_the_gap_with_temperature_near_300_K_at_a_fixed_lattice_with_r²SCAN's_phonons_in_meV/K": null, "zero-point_shift_of_the_gap_at_a_fixed_lattice_with_r²SCAN's_phonons_in_meV": null, "shift_of_the_gap_at_300_K_at_a_fixed_lattice_with_r²SCAN's_phonons_in_meV": null, "band_gap_at_300_K_with_r²SCAN's_phonons_in_eV": null, "Fröhlich_coupling_α_of_the_more_strongly_coupled_carrier_with_r²SCAN's_phonons": null}, "structure": {"cell": {"a": 10.701}, "sites": [["Rb", "8c", 0.25, 0.25, 0.25], ["Te", "4a", 0, 0, 0], ["Br", "24e", 0.2528, 0, 0]], "relaxed_in": "r²SCAN+rVV10", "starting_structure": "a calculated one from the Materials Project"}, "notes_on_the_results": {"notes": ["The gap with temperature, by the non-adiabatic theory of Allen, Heine and Cardona in VASP, with r²SCAN's electrons and harmonic phonons in the ground state's own cell: no result. In r²SCAN it has an imaginary phonon, of 2i meV, away from Γ, so there are no harmonic vibrations to average over. So soft a mode depends on the functional and the meshes, and needn't mean that the crystal distorts. That phonon's wave vector is (1, 0, 0), in the reciprocal axes of the printed cell."]}, "run_times": {"this_calculation": ["Our DFT code, r²SCAN single point (9 atoms, 4×4×4 k-mesh): 4 s on 4 vCPUs (AMD EPYC).", "Our DFT code, r²SCAN DFPT permittivity and Born charges with their ground state (9 atoms, 4×4×4 k-mesh, further k-points of its own for the field's response): 22 s on 4 vCPUs (Intel Xeon).", "The learned potential PET-OMAD, relaxation, and quasi-harmonic phonons in supercells (9-atom unit cell): 22 s on 4 vCPUs (AMD EPYC).", "The learned potential PET-MAD, relaxation, and quasi-harmonic phonons in supercells (9-atom unit cell): 28 s on 4 vCPUs (AMD EPYC)."]}}